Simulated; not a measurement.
{"formula": "La4HfAs5", "space_group": "I4", "property": "Bader charges", "method": {"name": "r²SCAN+rVV10, with Bader's analysis of the density", "program": "our DFT code", "known_error": "In our tests on over 100 crystals, our DFT code's and VASP's mean charges of an element differed by 0.01 e in the median, and by about 0.3 e at most, in perchlorates, where our DFT code's match a calculation with all the electrons."}, "notes": ["Sites are numbered by element in the order of the structure's list, and are given only where an element's atoms differ by 0.05 e or more.", "A Bader charge is not an oxidation state: in a salt it's usually smaller, and in an alloy it also counts how the atoms share the space.", "Our own script averages the atoms' charges, and gives any maximum of the density on a bond between two like atoms of a non-metal or metalloid to those atoms.", "Electrons between the atoms, as in an electride, count as an atom's unless the density has a maximum there.", "The values leave out spin–orbit coupling."], "structure": {"cell": {"a": 9.464, "c": 6.053}, "sites": [["La", "8c", 0.0954, 0.3004, 0], ["Hf", "2a", 0, 0, 0.4776], ["As", "2a", 0, 0, 0.0179], ["As", "8c", 0.094, 0.2789, 0.4993]], "relaxed_in": "r²SCAN+rVV10", "starting_structure": "a calculated one from the Alexandria database"}, "values": {"mean_charges_e": {"La": 1.61, "Hf": 1.84, "As": -1.66}, "charges_of_unlike_sites_e": {"As1": -1.62, "As2": -1.67}, "mean_basin_volumes_Å3": {"La": 22.5, "Hf": 16.2, "As": 33.0}}, "ground_state": {"method": "r²SCAN+rVV10", "program": "our DFT code", "energy_above_hull_meV_per_atom": 60, "magnetic_order": "none"}, "run_times": {"this_property": ["Our DFT code, r²SCAN+rVV10 single point with Bader charges (10 atoms, 320 k-points): 17 s on 16 vCPUs (AMD EPYC)."]}}